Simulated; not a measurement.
{"formula": "W7MoSe16", "space_group": "P-6m2", "property": "self-trapping of a carrier as a small polaron", "of": {"carrier": "hole"}, "method": {"name": "r²SCAN+rVV10 supercell at one k-point, searched from several distortions in PBEsol, with the carrier's self-interaction avoided by taking its energy from an orbital of the distorted, neutral cell and its forces from a run with a twentieth of it", "program": "VASP 6.6.1, with our DFT code for the permittivities", "known_error": "In 34 cases in oxides and halides, of which only three were free holes, it agreed with measurement on whether a carrier traps itself."}, "notes": ["Only a few of the crystal's bonds and sites were distorted, so a trap elsewhere isn't ruled out.", "The values leave out spin–orbit coupling."], "caution": "The crystal's structure or ground state is in some doubt; see the notes after the results.", "values": {"trapping_energy_eV": 0.0}, "structure": {"cell": {"a": 6.602, "c": 13.143}, "sites": [["W", "1a", 0, 0, 0], ["W", "3j", 0.5, 0.5, 0], ["W", "3k", 0.8327, 0.1673, 0.5], ["Mo", "1d", "1/3", "2/3", 0.5], ["Se", "2g", 0, 0, 0.3737], ["Se", "2h", "1/3", "2/3", 0.1267], ["Se", "6n", 0.5001, 0.4999, 0.3734], ["Se", "6n", 0.8333, 0.1667, 0.1267]], "relaxed_in": "r²SCAN+rVV10", "starting_structure": "an ordered model of a disordered alloy, made by putting other elements into a structure from the Materials Project or the Crystallography Open Database and relaxing it with the learned potential PET-OMat"}, "ground_state": {"method": "r²SCAN+rVV10", "program": "our DFT code", "energy_above_hull_meV_per_atom": 0, "magnetic_order": "none"}, "notes_on_the_results": {"notes": ["The supercell has 72 atoms, and its images lie 11.4 Å apart. In that cell, at one mean-value k-point, away from Γ, VASP relaxed eight starting distortions with PBEsol, in which none bound the hole, and then the likeliest of them with r²SCAN+rVV10. In r²SCAN+rVV10, at that k-point, the undistorted cell's highest filled orbital is 64% on W, 27% on Se and 10% on Mo, counting only what lies within spheres about the atoms.", "No self-trapped hole was found. From the likeliest starting structure it spread too far to count as localised in both functionals, even when the forces that it exerts on the atoms were artificially increased. So the trapping energy is given as 0. A large polaron, wider than the cell, isn't ruled out.", "A starting distortion around a single atom was calculated for W and Se, and for no other element. A lower state may have been missed, since the starting structures covered two of the three sites of W and two of the four sites of Se.", "The remaining notes are on the crystal's structure and ground state.", "At its size, the gap in r²SCAN+rVV10 is typically 20 to 40% too narrow, by our tests, and can be under half the real one."]}, "run_times": {"this_property": ["Our DFT code, r²SCAN single point, 2 runs (24 atoms): 18 s (32 k-points) and 41 s (108 k-points) on 4 vCPUs (AMD EPYC 9R45).", "Our DFT code, r²SCAN single point with band energies (24 atoms, 32 k-points, bands at 40 k-points): 27 s on 16 vCPUs (AMD EPYC).", "Our DFT code, r²SCAN single point with band energies, 2 runs (24 atoms, 32 k-points): 33 s (bands at 8 k-points) and 34 s (bands at 13 k-points) on 4 vCPUs (AMD EPYC).", "Our DFT code, r²SCAN DFPT Γ-point phonons, permittivity and Born charges with their ground state (24 atoms, 75 k-points, further k-points of its own for the field's response): 4.9 min on 16 vCPUs (AMD EPYC)."]}}